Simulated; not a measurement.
{"material": "TaRu on α-Ga₂O₃(0001)", "family": "contacts to zinc oxide and gallium oxide", "design": {"semiconductor": "alpha-Ga2O3", "face": "(0001)", "contact": "TaRu"}, "name": "TaRu on α-Ga₂O₃(0001)", "semiconductor": "alpha-Ga2O3", "semiconductor_face": "(0001)", "contact": "TaRu", "contact_structure": "relaxed from COD 1523017", "contact_space_group": "P4/mmm", "spin": "none, so any magnetic order is left out", "terminating_element": null, "segregated_element": null, "method": "Periodic cells of alternating semiconductor and contact, each with two interfaces and its own orientation of the contact, which takes the strain. The learned potential PET-MAD chose each cell's endings and arrangement. Our DFT code then relaxed all but the semiconductor's middle in r²SCAN (PAW, 480 eV). A barrier joins r²SCAN's Fermi level to the bulk's HSE06 band edges through the electrostatic potential in that middle, with spin–orbit coupling in the valence edge. It and the interface energy are means of the cell's two interfaces. The interface energy is against the bulk semiconductor and the strained contact, whose strain energy is the learned potential's, at the chemical potentials given, which are in the middle of any range that is left free, and against the pure element for any added atoms. That with no reservoir has each cell at the potentials that favour it least, of those that the two crystals allow. A relaxation has settled once its forces are under 0.12 eV/Å and the next step promises under 0.03 eV, or once they are under 0.35 eV/Å and two steps have gained under 0.03 eV.", "check_against_measurements": {"summary": "This method failed its comparison with measurements on such contacts. Against published electron barriers of 28 contacts on ZnO and β-Ga₂O₃, it was 0.57 eV off (root mean square), and 0.28 eV too low on average. The difference between two contacts was 0.75 eV off, which is worse than the 0.25 eV of predicting none, as it makes barriers vary with the metal far more than measured ones do. Compounds and interface energies are unchecked. That comparison came before the search was made to favour stoichiometric faces, and a rerun of most of its cases was still worse than predicting none. The calculated gaps of ZnO and β-Ga₂O₃ are only 2.50 and 4.19 eV, against a measured 3.35 (as quoted in Allen's thesis, University of Canterbury, 2008) and 4.88 (as quoted by Mock et al., Physical Review B 96, 245205, 2017), so hole barriers are probably too low. So these values are this method's, and aren't known to be a real contact's.", "properties": {}}, "notes": ["every interface is clean and at 0 K; the search lets the outer 3 to 4 Å of each crystal mix, which for a reactive metal can take up most or all of the contact, as that may be only 11 Å thick", "the search is short and can miss the lowest arrangement, and the barriers have no image lowering or band bending", "the k-mesh is shifted to leave out the zone's centre, so states at a band's very edge aren't sampled; a negative barrier means that the Fermi level lies in the band, and its size is rough", "VASP supplied the band edges' small steps from the k-mesh to the true extrema, and the spin–orbit shift", "in choosing the cells, any more or less O than a stoichiometric face has was priced at whichever end of the semiconductor's range of chemical potentials favours it least"], "caution": "Some of these results are doubtful; see the notes after them.", "electron_barrier_eV": 0.13, "hole_barrier_eV": 4.49, "hse06_band_gap_eV": 4.62, "interface_energy_J_per_m2": -0.7, "interface_energy_with_no_reservoir_J_per_m2": 0.87, "values_are": "means over the cells", "cells_without_a_result": 0, "barrier_standard_error_eV": 0.27, "barrier_standard_error_is": "from the 0.27 eV by which such a contact's cells usually scatter", "chemical_potentials_against_the_elements_eV": {"Ga": -2.59, "O": -1.72, "Ta": -0.35, "Ru": -0.35}, "cells": [{"contact_face": "(111)", "contact_strains_percent": [0.2, -6.9], "area_angstrom2": 64.5, "formula": "Ga63O101Ru24Ta28", "electron_barrier_eV": 0.13, "hole_barrier_eV": 4.49, "interface_energy_J_per_m2": -0.7, "rough_electron_barriers_at_the_semiconductors_upper_and_lower_faces_from_the_field_in_its_middle_eV": [0.04, 0.22], "k_mesh": [4, 4, 1], "largest_force_eV_per_angstrom": 0.076, "relaxation_settled": true, "thickest_mixed_layer_angstrom": 1.0, "contact_atoms": 52, "contact_atoms_over_3.6_angstrom_from_the_semiconductors": 29, "structure_from_the_learned_potential": {"lattice_angstrom": [[0.0, 8.633, 0.0], [-7.476, -4.317, 0.0], [2.359, -1.47, 37.873]], "species": ["Ru", "Ru", "Ru", "Ru", "Ta", "Ta", "Ta", "Ta", "Ru", "Ru", "Ru", "Ru", "Ta", "O", "Ta", "Ta", "Ta", "Ga", "O", "O", "O", "O", "O", "O", "O", "O", "O", "Ga", "Ga", "Ga", "Ga", "Ga", "Ga", "O", "O", "O", "O", "O", "O", "O", "O", "O", "Ga", "Ga", "Ga", "Ga", "Ga", "Ga", "O", "O", "O", "O", "O", "O", "O", "O", "O", "Ga", "Ga", "Ga", "Ga", "Ga", "Ga", "O", "O", "O", "O", "O", "O", "O", "O", "O", "Ga", "Ga", "Ga", "Ga", "Ga", "Ga", "O", "O", "O", "O", "O", "O", "O", "O", "O", "Ga", "Ga", "Ga", "Ga", "Ga", "Ga", "O", "O", "O", "O", "O", "O", "O", "O", "O", "Ga", "Ga", "Ga", "Ga", "Ga", "Ga", "O", "O", "O", "O", "O", "O", "O", "O", "O", "Ga", "Ga", "Ga", "Ga", "Ga", "Ga", "O", "O", "O", "O", "O", "O", "O", "O", "O", "Ga", "Ga", "Ga", "Ga", "Ga", "Ga", "O", "O", "O", "O", "O", "O", "O", "O", "O", "Ga", "Ga", "Ga", "Ga", "Ga", "Ga", "O", "O", "O", "O", "O", "O", "O", "O", "O", "Ga", "Ga", "Ga", "Ga", "Ga", "Ga", "O", "O", "O", "O", "O", "O", "O", "O", "O", "Ga", "Ta", "Ta", "Ga", "Ta", "Ta", "O", "Ru", "Ru", "Ru", "Ru", "Ta", "Ta", "Ta", "Ta", "Ru", "Ru", "Ru", "Ru", "Ta", "Ta", "Ta", "Ta", "Ru", "Ru", "Ru", "Ru", "Ta", "Ta", "Ta", "Ta", "Ru", "Ru", "Ru", "Ru", "Ta", "Ta", "Ta", "Ta"], "cartesian_positions_angstrom": [[-6.014, -2.719, -16.258], [-2.259, -0.579, -16.218], [-6.071, 1.639, -16.224], [-2.258, 3.775, -16.149], [-4.807, -0.547, -15.158], [-4.72, 3.777, -15.054], [-1.101, 1.558, -14.876], [-0.999, 5.952, -14.84], [-3.728, 1.618, -14.542], [-7.236, -0.586, -14.476], [-7.1, 3.841, -14.46], [-3.516, 5.942, -14.35], [-6.001, -2.593, -13.325], [-2.195, 1.112, -13.325], [-5.886, 1.019, -12.759], [-3.32, -0.438, -12.646], [-2.531, 4.479, -12.192], [-0.059, 8.222, -12.111], [-6.504, -2.756, -11.429], [-1.649, 2.933, -11.416], [-4.114, 1.168, -11.518], [-6.693, 0.026, -11.295], [-4.131, 4.259, -11.218], [-6.412, 2.656, -11.214], [-1.632, 5.746, -11.221], [-1.711, -0.186, -11.196], [-3.893, -1.525, -11.146], [-2.49, 1.476, -10.408], [-4.938, 5.788, -10.269], [0.014, 5.713, -10.175], [-7.448, -1.414, -10.073], [-5.017, 2.898, -9.841], [-2.488, -1.41, -9.747], [-0.922, 1.473, -9.175], [-5.753, 4.451, -9.041], [-3.282, 2.745, -9.092], [-5.765, -1.544, -9.069], [-0.741, 4.37, -9.018], [-0.754, 7.073, -8.973], [-3.24, 0.163, -8.981], [-3.435, 5.754, -8.941], [-5.924, 1.457, -8.942], [-7.489, -4.25, -8.169], [-5.0, -0.021, -8.155], [-2.459, 4.281, -8.151], [-2.536, 1.42, -7.54], [-4.96, 5.743, -7.491], [-7.454, 1.462, -7.434], [-6.721, -2.991, -6.789], [-1.74, 2.98, -6.8], [-1.508, 0.004, -6.792], [-3.993, 4.285, -6.767], [-4.218, -1.304, -6.77], [-6.703, 3.045, -6.747], [-1.731, 5.622, -6.748], [-6.498, -0.017, -6.749], [-4.247, 1.31, -6.744], [-0.013, 2.871, -5.903], [-2.487, -1.432, -5.892], [-4.977, 2.874, -5.884], [-4.988, -0.002, -5.292], [-7.468, -4.318, -5.3], [-2.498, 4.319, -5.292], [-3.24, -0.126, -4.518], [-0.764, 1.566, -4.527], [-3.464, 2.872, -4.51], [-5.731, 4.197, -4.514], [-3.258, 5.888, -4.518], [-5.963, -1.451, -4.517], [-0.756, 4.189, -4.522], [-5.751, 1.569, -4.509], [-0.975, 7.19, -4.522], [-2.492, 1.439, -3.657], [-4.984, -2.878, -3.657], [0.0, 5.755, -3.657], [0.0, 2.878, -3.064], [-2.492, -1.439, -3.064], [-4.984, 2.878, -3.064], [-6.72, 0.128, -2.24], [-1.736, 2.75, -2.24], [-6.498, -2.878, -2.24], [-1.736, 0.128, -2.24], [-4.228, -1.567, -2.24], [-1.513, 5.755, -2.24], [-4.228, 4.445, -2.24], [-6.72, 2.75, -2.24], [-4.005, 1.439, -2.24], [-4.984, 0.0, -1.417], [-7.476, -4.316, -1.417], [-2.492, 4.316, -1.417], [-2.492, 1.439, -0.823], [-4.984, 5.755, -0.823], [-7.476, 1.439, -0.823], [-0.757, 1.311, 0.0], [-5.741, -1.311, 0.0], [-0.979, 4.316, 0.0], [-3.249, 5.627, 0.0], [-0.757, 7.322, 0.0], [-3.471, 0.0, 0.0], [-5.741, 1.311, 0.0], [-3.249, 3.006, 0.0], [-5.963, 4.316, 0.0], [0.0, 2.878, 0.823], [-2.492, -1.439, 0.823], [-4.984, 2.878, 0.823], [-4.984, 0.0, 1.417], [-7.476, -4.316, 1.417], [-2.492, 4.316, 1.417], [-4.228, 1.567, 2.24], [-6.72, -0.128, 2.24], [-4.005, -1.439, 2.24], [-6.72, -2.75, 2.24], [-1.736, -0.128, 2.24], [-6.498, 2.878, 2.24], [-1.736, 5.884, 2.24], [-4.228, 4.188, 2.24], [-1.513, 2.878, 2.24], [-2.492, 1.439, 3.064], [-4.984, -2.878, 3.064], [0.0, 5.755, 3.064], [0.0, 2.878, 3.657], [-2.492, -1.439, 3.657], [-4.984, 2.878, 3.657], [-5.751, -1.575, 4.521], [-3.245, 0.122, 4.518], [-5.96, 1.451, 4.521], [-0.76, 7.067, 4.523], [-5.74, 4.435, 4.527], [-0.976, 1.449, 4.522], [-3.255, 2.746, 4.52], [-0.748, 4.441, 4.52], [-3.467, 5.758, 4.516], [-4.986, -0.002, 5.29], [-7.483, -4.313, 5.3], [-2.488, 4.316, 5.291], [-2.498, 1.43, 5.893], [-4.975, -2.892, 5.889], [0.001, 5.774, 5.892], [-4.239, -1.329, 6.755], [-6.49, 0.024, 6.755], [-1.742, 3.0, 6.765], [-1.507, 0.003, 6.764], [-1.723, 5.625, 6.774], [-6.712, -3.022, 6.775], [-4.011, 4.312, 6.773], [-4.216, 1.302, 6.778], [-6.718, 2.994, 6.823], [-7.465, -1.429, 7.443], [-2.502, -1.441, 7.534], [-4.966, 2.867, 7.565], [-2.504, 4.293, 8.138], [-4.973, -0.02, 8.134], [-7.474, -4.295, 8.153], [-5.975, -1.468, 8.962], [-0.737, 4.223, 8.991], [-3.263, -0.19, 8.992], [-3.235, 5.821, 9.025], [-0.829, 1.546, 9.036], [-3.454, 2.872, 9.038], [-1.007, 7.231, 9.041], [-5.719, 1.519, 9.059], [-5.753, 4.192, 9.105], [-0.01, 5.811, 9.696], [-2.537, 1.345, 9.828], [-4.984, 5.761, 9.851], [-7.457, -1.417, 10.209], [-2.506, 7.087, 10.393], [-4.967, 2.849, 10.43], [-4.239, -1.643, 11.15], [-3.85, 1.522, 11.215], [-6.758, 2.671, 11.206], [-6.714, -2.849, 11.302], [-1.493, 5.632, 11.342], [-4.193, 4.333, 11.439], [-1.908, -0.001, 11.414], [-1.458, 2.862, 11.453], [-6.788, -0.182, 11.596], [-0.092, -0.066, 12.172], [-2.517, 4.07, 12.477], [-7.426, 1.349, 12.742], [-4.525, -2.501, 12.775], [-3.491, 0.498, 12.894], [-7.366, -1.654, 13.059], [-5.36, 1.315, 13.214], [-2.464, 6.594, 14.362], [-6.162, 4.514, 14.389], [-2.392, 2.233, 14.408], [-6.106, 0.021, 14.628], [-1.141, 0.066, 14.901], [-4.916, 2.364, 14.929], [-1.201, 4.473, 15.071], [-4.896, -2.044, 15.216], [-7.369, 2.267, 16.059], [-7.424, -2.005, 16.162], [-3.666, 4.414, 16.147], [-3.647, 0.16, 16.166], [-2.413, 2.286, 17.043], [-6.166, 0.163, 17.147], [-2.373, 6.628, 16.99], [-6.195, 4.425, 17.019], [-1.185, 4.454, 17.994], [-4.902, 2.31, 17.934], [-1.168, 0.143, 17.905], [-4.904, -2.031, 17.978], [-3.644, 0.147, 18.919], [-7.404, -2.037, 18.952], [-3.668, 4.45, 18.896], [-7.4, 2.311, 18.913], [-2.412, 2.303, 19.92], [-6.141, 0.124, 19.935], [-2.424, 6.615, 19.848], [-6.147, 4.466, 19.913], [-4.922, -2.015, 20.848], [-1.153, 0.136, 20.809], [-4.932, 2.302, 20.795], [-1.132, 4.459, 20.825]]}, "structure_relaxed_in_r2scan": {"lattice_angstrom": [[0.0, 8.633, 0.0], [-7.476, -4.317, 0.0], [2.538, -1.676, 37.748]], "species": ["Ru", "Ru", "Ru", "Ru", "Ta", "Ta", "Ta", "Ta", "Ru", "Ru", "Ru", "Ru", "Ta", "O", "Ta", "Ta", "Ta", "Ga", "O", "O", "O", "O", "O", "O", "O", "O", "O", "Ga", "Ga", "Ga", "Ga", "Ga", "Ga", "O", "O", "O", "O", "O", "O", "O", "O", "O", "Ga", "Ga", "Ga", "Ga", "Ga", "Ga", "O", "O", "O", "O", "O", "O", "O", "O", "O", "Ga", "Ga", "Ga", "Ga", "Ga", "Ga", "O", "O", "O", "O", "O", "O", "O", "O", "O", "Ga", "Ga", "Ga", "Ga", "Ga", "Ga", "O", "O", "O", "O", "O", "O", "O", "O", "O", "Ga", "Ga", "Ga", "Ga", "Ga", "Ga", "O", "O", "O", "O", "O", "O", "O", "O", "O", "Ga", "Ga", "Ga", "Ga", "Ga", "Ga", "O", "O", "O", "O", "O", "O", "O", "O", "O", "Ga", "Ga", "Ga", "Ga", "Ga", "Ga", "O", "O", "O", "O", "O", "O", "O", "O", "O", "Ga", "Ga", "Ga", "Ga", "Ga", "Ga", "O", "O", "O", "O", "O", "O", "O", "O", "O", "Ga", "Ga", "Ga", "Ga", "Ga", "Ga", "O", "O", "O", "O", "O", "O", "O", "O", "O", "Ga", "Ga", "Ga", "Ga", "Ga", "Ga", "O", "O", "O", "O", "O", "O", "O", "O", "O", "Ga", "Ta", "Ta", "Ga", "Ta", "Ta", "O", "Ru", "Ru", "Ru", "Ru", "Ta", "Ta", "Ta", "Ta", "Ru", "Ru", "Ru", "Ru", "Ta", "Ta", "Ta", "Ta", "Ru", "Ru", "Ru", "Ru", "Ta", "Ta", "Ta", "Ta", "Ru", "Ru", "Ru", "Ru", "Ta", "Ta", "Ta", "Ta"], "cartesian_positions_angstrom": [[-6.189, -2.497, -16.149], [-2.436, -0.37, -16.166], [-6.262, 1.855, -16.145], [-2.463, 3.961, -16.037], [-4.982, -0.329, -15.179], [-4.898, 3.979, -14.909], [-1.299, 1.745, -14.792], [-1.17, 6.188, -14.814], [-3.924, 1.778, -14.426], [-7.429, -0.371, -14.376], [-7.284, 4.113, -14.41], [-3.706, 6.187, -14.311], [-6.172, -2.351, -13.219], [-2.365, 1.287, -13.202], [-5.891, 1.06, -12.638], [-3.431, -0.37, -12.616], [-2.455, 4.454, -12.205], [-0.163, 8.23, -12.103], [-6.555, -2.751, -11.317], [-1.619, 2.977, -11.248], [-4.203, 1.376, -11.26], [-6.7, 0.003, -11.152], [-4.088, 4.249, -11.218], [-6.507, 2.664, -11.203], [-1.663, 5.758, -11.174], [-1.786, -0.143, -11.135], [-3.936, -1.492, -11.07], [-2.475, 1.497, -10.364], [-4.923, 5.737, -10.277], [-0.014, 5.71, -10.135], [-7.433, -1.419, -10.008], [-4.956, 2.813, -9.958], [-2.515, -1.408, -9.754], [-0.918, 1.464, -9.071], [-5.717, 4.389, -9.038], [-3.271, 2.73, -8.985], [-5.752, -1.594, -8.961], [-0.73, 4.388, -8.906], [-0.785, 7.067, -8.927], [-3.233, 0.144, -8.894], [-3.43, 5.742, -8.899], [-5.936, 1.462, -8.886], [-7.448, -4.285, -8.185], [-4.993, -0.019, -8.159], [-2.473, 4.27, -8.137], [-2.513, 1.417, -7.535], [-4.959, 5.752, -7.518], [-7.455, 1.438, -7.442], [-6.707, -3.02, -6.745], [-1.74, 2.982, -6.732], [-1.494, 0.006, -6.73], [-3.998, 4.304, -6.713], [-4.219, -1.313, -6.712], [-6.708, 3.023, -6.711], [-1.721, 5.615, -6.687], [-6.489, -0.018, -6.692], [-4.225, 1.301, -6.686], [-0.002, 2.858, -5.905], [-2.482, -1.434, -5.897], [-4.973, 2.871, -5.893], [-4.982, -0.004, -5.3], [-7.469, -4.322, -5.315], [-2.493, 4.32, -5.293], [-3.244, -0.131, -4.475], [-0.754, 1.565, -4.492], [-3.466, 2.877, -4.475], [-5.738, 4.189, -4.478], [-3.248, 5.887, -4.476], [-5.962, -1.449, -4.482], [-0.758, 4.182, -4.476], [-5.742, 1.566, -4.474], [-0.974, 7.192, -4.485], [-2.492, 1.439, -3.657], [-4.984, -2.878, -3.657], [0.0, 5.755, -3.657], [0.0, 2.878, -3.064], [-2.492, -1.439, -3.064], [-4.984, 2.878, -3.064], [-6.72, 0.128, -2.24], [-1.736, 2.75, -2.24], [-6.498, -2.878, -2.24], [-1.736, 0.128, -2.24], [-4.228, -1.567, -2.24], [-1.513, 5.755, -2.24], [-4.228, 4.445, -2.24], [-6.72, 2.75, -2.24], [-4.005, 1.439, -2.24], [-4.984, 0.0, -1.417], [-7.476, -4.316, -1.417], [-2.492, 4.316, -1.417], [-2.492, 1.439, -0.823], [-4.984, 5.755, -0.823], [-7.476, 1.439, -0.823], [-0.757, 1.311, 0.0], [-5.741, -1.311, 0.0], [-0.979, 4.316, 0.0], [-3.249, 5.627, 0.0], [-0.757, 7.322, 0.0], [-3.471, 0.0, 0.0], [-5.741, 1.311, 0.0], [-3.249, 3.006, 0.0], [-5.963, 4.316, 0.0], [0.0, 2.878, 0.823], [-2.492, -1.439, 0.823], [-4.984, 2.878, 0.823], [-4.984, 0.0, 1.417], [-7.476, -4.316, 1.417], [-2.492, 4.316, 1.417], [-4.228, 1.567, 2.24], [-6.72, -0.128, 2.24], [-4.005, -1.439, 2.24], [-6.72, -2.75, 2.24], [-1.736, -0.128, 2.24], [-6.498, 2.878, 2.24], [-1.736, 5.884, 2.24], [-4.228, 4.188, 2.24], [-1.513, 2.878, 2.24], [-2.492, 1.439, 3.064], [-4.984, -2.878, 3.064], [0.0, 5.755, 3.064], [0.0, 2.878, 3.657], [-2.492, -1.439, 3.657], [-4.984, 2.878, 3.657], [-5.744, -1.571, 4.481], [-3.25, 0.125, 4.481], [-5.964, 1.441, 4.481], [-0.755, 7.067, 4.479], [-5.744, 4.441, 4.485], [-0.979, 1.439, 4.481], [-3.25, 2.747, 4.48], [-0.755, 4.443, 4.478], [-3.472, 5.752, 4.477], [-4.986, -0.001, 5.308], [-7.481, -4.318, 5.304], [-2.49, 4.316, 5.298], [-2.502, 1.428, 5.899], [-4.978, -2.89, 5.894], [-0.001, 5.766, 5.894], [-4.236, -1.322, 6.715], [-6.49, 0.007, 6.703], [-1.735, 3.003, 6.706], [-1.508, -0.006, 6.712], [-1.737, 5.626, 6.706], [-6.724, -3.017, 6.715], [-4.012, 4.302, 6.719], [-4.233, 1.301, 6.721], [-6.717, 3.001, 6.75], [-7.467, -1.434, 7.452], [-2.502, -1.444, 7.539], [-4.976, 2.863, 7.565], [-2.511, 4.29, 8.135], [-4.967, -0.024, 8.164], [-7.482, -4.302, 8.146], [-5.973, -1.484, 8.927], [-0.732, 4.226, 8.905], [-3.239, -0.154, 8.943], [-3.24, 5.85, 8.941], [-0.82, 1.561, 8.964], [-3.459, 2.848, 8.948], [-1.005, 7.214, 8.966], [-5.752, 1.523, 8.989], [-5.763, 4.192, 9.005], [-0.036, 5.795, 9.735], [-2.501, 1.39, 9.875], [-4.96, 5.714, 9.86], [-7.472, -1.396, 10.179], [-2.518, 7.119, 10.369], [-4.98, 2.831, 10.405], [-4.252, -1.614, 11.094], [-3.907, 1.48, 11.152], [-6.763, 2.683, 11.131], [-6.749, -2.806, 11.289], [-1.502, 5.684, 11.244], [-4.181, 4.361, 11.197], [-1.904, 0.031, 11.348], [-1.552, 2.899, 11.316], [-6.831, -0.108, 11.492], [-0.1, -0.068, 12.166], [-2.558, 4.146, 12.507], [-7.483, 1.409, 12.727], [-4.51, -2.5, 12.723], [-3.533, 0.518, 12.858], [-7.458, -1.584, 12.976], [-5.37, 1.395, 13.156], [-2.404, 6.64, 14.267], [-6.117, 4.617, 14.294], [-2.363, 2.273, 14.309], [-6.078, 0.031, 14.488], [-1.11, 0.118, 14.889], [-4.906, 2.441, 14.847], [-1.167, 4.507, 15.117], [-4.84, -1.996, 15.188], [-7.319, 2.362, 15.933], [-7.398, -1.987, 16.095], [-3.641, 4.464, 16.079], [-3.616, 0.187, 16.06], [-2.399, 2.319, 16.993], [-6.172, 0.204, 17.06], [-2.325, 6.644, 16.977], [-6.165, 4.469, 16.99], [-1.18, 4.453, 18.003], [-4.872, 2.326, 17.817], [-1.167, 0.169, 17.858], [-4.887, -1.998, 17.901], [-3.652, 0.17, 18.846], [-7.405, -2.028, 18.899], [-3.674, 4.465, 18.838], [-7.383, 2.317, 18.812], [-2.42, 2.316, 19.89], [-6.15, 0.124, 19.87], [-2.432, 6.624, 19.807], [-6.149, 4.475, 19.84], [-4.949, -2.016, 20.781], [-1.152, 0.142, 20.752], [-4.936, 2.316, 20.707], [-1.134, 4.444, 20.776]]}}], "notes_on_the_results": {"notes": ["in cell 1 one or more of the contact's atoms have at least four O neighbours, as in their oxide, which the mixed layer's thickness can miss; the barrier is that of this reacted interface", "in cell 1 the two interfaces together hold much more O than the semiconductor's formula gives, as the search could add and remove atoms; a real contact with less O to draw on could have another barrier", "at electron barriers under 0.27 eV the Fermi level is inside r²SCAN's own conduction band, whose electrons may hold the barrier up", "a negative interface energy may mean that the two crystals gain by reacting, or may come from where a free chemical potential was put in its range. The barrier is that of the arrangements found, and another search could give a different one", "the search could add or remove atoms at the chemical potentials given, as if from a reservoir, and the interface energy includes what that gained; had the two crystals been their only source, with pure elements left over, the same cells would give 0.87 J/m², or less if those elements reacted in turn", "the learned potential has this contact's own cell up to 4% from r²SCAN's, so its choice of cells, and the strain energy that the interface energy rests on, are less sure"]}, "run_times": ["structure search with the learned potential PET-MAD (216 atoms): 1,041 s on 16 vCPUs (AMD EPYC).", "r²SCAN relaxation in our DFT code (216 atoms): 649 s on 16 vCPUs (Intel Xeon).", "r²SCAN single point in our DFT code (216 atoms): 2,752 s on 16 vCPUs (Intel Xeon)."]}